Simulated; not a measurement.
{"formula": "Nb2Ni3Ru3", "space_group": "Pmmm", "property": "relaxed structure and formation energy", "method": {"name": "r²SCAN", "program": "dft", "known_error": "On magnetic metals in our tests, it missed measured formation enthalpies by 0.08 eV per atom and volumes by 2% on average. Its competing phases and elements may have used any of our builds. Put on one zero, their energies agreed within 0.13 meV per atom in nine of ten, but about one magnetic run in fifty ended in another state."}, "notes": ["A learned potential took the relaxation's first steps, and DFT finished it. No distortion of lower symmetry was looked for, except any that an order of spins or orbitals brings, so the crystal may be unstable against one.", "The hull is built from a list of measured and predicted phases of these elements, in the same method. Most of those were relaxed by a learned potential and then loosely by DFT, which in a few left the potential's cell as it was.", "In our tests the cohesive energies of 22 transition metals missed by 0.4 eV per atom on average, and a compound carries its elements' errors in proportion.", "The states at the Fermi level are averaged over about 0.1 eV.", "A label such as Ni1 counts that element's sites, in the structure's order.", "The formation energy is relative to bcc Nb, ferromagnetic fcc Ni and hcp Ru.", "Our list of phases has no other structure of this formula, so none was compared."], "caution": "Some of these results are doubtful; see the notes after them.", "structure": {"cell": {"a": 3.775, "b": 3.831, "c": 7.362}, "sites": [["Nb", "2q", 0, 0, 0.2472], ["Ni", "1e", 0, 0.5, 0], ["Ni", "2t", 0.5, 0.5, 0.2451], ["Ru", "1b", 0.5, 0, 0], ["Ru", "1d", 0.5, 0, 0.5], ["Ru", "1g", 0, 0.5, 0.5]], "relaxed_in": "r²SCAN", "before_relaxation": {"source": "a calculated one from the Alexandria database", "space_group": "Pmmm", "cell": {"a": 3.82, "b": 3.857, "c": 7.466}, "sites": [["Nb", "2q", 0, 0, 0.2471], ["Ni", "1e", 0, 0.5, 0], ["Ni", "2t", 0.5, 0.5, 0.2463], ["Ru", "1b", 0.5, 0, 0], ["Ru", "1d", 0.5, 0, 0.5], ["Ru", "1g", 0, 0.5, 0.5]]}}, "values": {"formation_energy_eV_per_atom": -0.235, "energy_above_hull_meV_per_atom": 3, "cohesive_energy_eV_per_atom": 5.95, "band_gap_eV": 0.0, "states_at_fermi_level_per_eV_per_atom": 0.69, "unenhanced_sommerfeld_coefficient_mJ_per_K2_per_mol_of_atoms": 1.63, "density_g_per_cm3": 10.37, "volume_Å3_per_atom": 13.31, "magnetic_order": "ferromagnetic", "kind_of_order_is_decided_in_this_method": false, "net_moment_μB_per_formula_unit": 0.54, "dimensions_of_bonding": 3, "is_polar": false, "nearest_neighbours_Å": {"Ni–Ni": 2.61, "Nb–Ru": 2.62, "Ni–Ru": 2.63}, "neighbours": {"Nb": "6 Ru (2 at 2.62, 2 at 2.65 and 2 at 2.67 Å) and 6 Ni (2 at 2.64 and 4 at 2.69 Å) [cuboctahedron]", "Ni1": "4 Ni at 2.61 Å, 4 Nb at 2.64 Å and 4 Ru at 2.69 Å [cuboctahedron]", "Ni2": "2 Ni at 2.61 Å, 6 Ru (2 at 2.63, 2 at 2.66 and 2 at 2.68 Å) and 4 Nb at 2.69 Å [cuboctahedron]", "Ru1": "4 Nb at 2.62 Å and 8 Ni (4 at 2.63 and 4 at 2.69 Å) [cuboctahedron]", "Ru2": "4 Nb at 2.65 Å, 4 Ni at 2.68 Å and 4 Ru at 2.69 Å [cuboctahedron]", "Ru3": "4 Ni at 2.66 Å, 4 Nb at 2.67 Å and 4 Ru at 2.69 Å [cuboctahedron]"}, "shortest_distances_of_other_pairs_Å": {"Nb–Nb": 3.64}, "lowest_mixture_of_other_formulas": [{"formula": "NbNi3", "space_group": "Pmmn", "share_of_atoms": 0.5, "formation_energy_eV_per_atom": -0.281, "structure_is_from": "the Materials Project"}, {"formula": "Nb3Ru5", "space_group": "Pbam", "share_of_atoms": 0.333, "formation_energy_eV_per_atom": -0.292, "structure_is_from": "our own calculations"}, {"formula": "Ru", "share_of_atoms": 0.167}], "energy_above_that_mixture_meV_per_atom": 3}, "notes_on_the_results": {"notes": ["The magnetic order is undecided, since the lowest states are too close to rank with confidence. DFT often gives a metal weak moments that the real one lacks, so this one's may not be real."]}, "run_times": {"relaxation_and_ground_state": ["The learned potential PET-OMat, first guess at the structure, which DFT may not use (8 atoms): 10 s on 4 vCPUs (AMD EPYC).", "r²SCAN single point, 7 runs (8 atoms): from 11 s (294 k-points, light settings) to 22 s (300 k-points, spin-polarised, light settings) on 4 vCPUs (AMD EPYC), summing to 2.1 min.", "r²SCAN single point, 8 runs (spin-polarised): from 11 s (16 atoms, 147 k-points, light settings) to 25 s (16 atoms, 160 k-points, light settings) on 16 vCPUs (AMD EPYC), summing to 2.6 min.", "r²SCAN relaxation, 3 runs (8 atoms): from 13 s (810 k-points, 4 steps) to 21 s (810 k-points, spin-polarised, 4 steps) on 16 vCPUs (AMD EPYC), summing to 53 s.", "r²SCAN single point with band energies (8 atoms, 810 k-points, bands at 352 k-points, spin-polarised): 21 s on 16 vCPUs (AMD EPYC).", "Together these used 71 vCPU-minutes."]}}